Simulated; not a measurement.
{"formula": "K3Na2InO4", "space_group": "P2_1/c", "property": "spin–orbit splittings at the band edges", "method": {"name": "r²SCAN with spin–orbit coupling", "program": "dft", "known_error": "In our tests on 11 semiconductors with no atom heavier than tellurium, r²SCAN's split-off energies were typically 5% under the measured ones (in Carrier and Wei, arXiv:cond-mat/0403409), while its gaps are usually too narrow, and its spin splittings have had only one test against measurement (Sakano et al., arXiv:1205.3005)."}, "notes": ["The bands, and so the gap, were made self-consistent with spin–orbit coupling, with no atom moved.", "The crystal has an inversion, which with time reversal keeps every level twofold, so no band's spins are split.", "Coordinates of k are in the reciprocal axes of the conventional cell.", "The remaining notes are on the crystal's structure and ground state.", "The gap in r²SCAN is typically 20 to 30% too narrow, by our tests."], "structure": {"cell": {"a": 7.277, "b": 9.657, "c": 12.321, "beta": 125.39}, "sites": [["K", "4e", 0.0448, 0.2349, 0.1571], ["K", "4e", 0.2735, 0.0094, 0.5115], ["K", "4e", 0.4503, 0.6742, 0.6174], ["Na", "4e", 0.189, 0.5736, 0.7259], ["Na", "4e", 0.2471, 0.162, 0.9919], ["In", "4e", 0.2948, 0.6284, 0.2709], ["O", "4e", 0.0721, 0.7148, 0.0838], ["O", "4e", 0.1481, 0.0303, 0.8076], ["O", "4e", 0.4013, 0.7116, 0.9109], ["O", "4e", 0.4103, 0.0777, 0.2114]], "relaxed_in": "r²SCAN", "starting_structure": "a calculated one from the Materials Project"}, "values": {"r²SCAN_gap_without_the_coupling_eV": 2.57, "r²SCAN_gap_with_the_coupling_eV": 2.58, "valence_top_at": "zone-boundary point k = (0.5, 0, 0)", "conduction_bottom_at": "Γ", "valence_spin_splitting_meV": 0, "valence_spin_splitting_coefficient_α_eV_Å": 0, "conduction_spin_splitting_meV": 0, "conduction_spin_splitting_coefficient_α_eV_Å": 0}, "ground_state": {"method": "r²SCAN", "program": "dft", "energy_above_hull_meV_per_atom": 0, "magnetic_order": "none"}, "notes_on_the_results": {"notes": ["Without the coupling, neither edge is a threefold level that lies clear of the other bands, so no split-off energy is given."]}, "run_times": {"this_property": ["r²SCAN+SOC single point with band energies (40 atoms, 16 k-points, with a search for the band edges over many further k-points): 48 s on 16 vCPUs (AMD EPYC)."]}}